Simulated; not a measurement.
{"formula": "Ti2Ta2Zn", "space_group": "Fmmm", "property": "electric field gradients and quadrupole couplings", "method": {"name": "r²SCAN", "program": "dft", "known_error": "In our tests on 74 crystals, none a known magnet or with a U, 83 quadrupole couplings lay typically 10% from the measured ones, but small ones can be far off, and in four salts with nearly degenerate d orbitals Fe's Mössbauer splittings were mostly 1.6 to 3 times too large."}, "notes": ["The gradients are for atoms at rest. Vzz is the tensor's principal value of largest size. A coupling is the size of eQVzz/h, for the isotope's tabulated quadrupole moment Q (Stone, IAEA, INDC(NDS)-0833, 2021).", "Spin–orbit coupling is left out, which can move the gradients at and beside Ta. In our tests it moved some heavy elements' by next to nothing, and Bi's in Bi₂Se₃ by over half.", "The gradients are those of the magnetic state, whose order, uneven filling of the orbitals or slight distortion can give a site a gradient or an asymmetry that the structure's symmetry forbids. Where it makes a site's atoms differ, the largest is given. An NQR line leaves out the hyperfine field of that order, which would split it.", "The remaining notes are on the crystal's structure and ground state.", "r²SCAN can give a metal moments that are too large, or that the real one lacks, and can choose the wrong order."], "caution": "Some of these results are doubtful; see the notes after them.", "values": {"sites": {"Ti": {"Vzz_1e21_V_per_m2": -1.57, "asymmetry": 0.89, "isotope": "49Ti", "quadrupole_coupling_size_MHz": 9.35, "highest_NQR_line_MHz": 1.84}, "Ta": {"Vzz_1e21_V_per_m2": -10.9, "asymmetry": 0.14, "isotope": "181Ta", "quadrupole_coupling_size_MHz": 838, "highest_NQR_line_MHz": 179}, "Zn": {"Vzz_1e21_V_per_m2": -6.65, "asymmetry": 0.62, "Vzz_axis": "along c", "isotope": "67Zn", "quadrupole_coupling_size_MHz": 19.6, "highest_NQR_line_MHz": 5.53}}}, "structure": {"cell": {"a": 3.508, "b": 4.305, "c": 22.461}, "sites": [["Ti", "8i", 0, 0, 0.4051], ["Ta", "8i", 0, 0, 0.1961], ["Zn", "4a", 0, 0, 0]], "relaxed_in": "r²SCAN", "starting_structure": "a calculated one from the Alexandria database"}, "ground_state": {"method": "r²SCAN", "program": "dft", "energy_above_hull_meV_per_atom": 64, "magnetic_order": "antiferromagnetic"}, "notes_on_the_results": {"notes": ["At Ti and Ta, a coarser mesh of k-points may change the gradient by up to a quarter, or by 0.04 × 10²¹ V/m² where it is small.", "Where the asymmetry is near 1, Vzz's sign and axis say little."]}, "run_times": {"this_property": ["r²SCAN single point with electric field gradients, 2 runs (5 atoms, spin-polarised): 40 s (2,240 k-points) and 75 s (4,608 k-points) on 16 vCPUs (AMD EPYC)."]}}